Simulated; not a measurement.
{"series": "Fluorite oxides with 2 Sc on cation sites and 1 anion vacancy, in a cell of 32 formula units, as a (111) film at 0% strain", "what_changes": "the host", "about": "These values are gathered from the members' own records, and the series may have further members that aren't given here. A pair of members is compared in the methods that have both. The methods disagree on it if two put it in opposite orders, each by more than any stated margin, and it's otherwise too close to tell if one is within that margin. Signs are counted likewise. A percentage is null where the mean size is within the margin. Agreement between methods doesn't show that they're right.", "quantities": [{"quantity": "the monoclinic (P2₁/c) phase's energy over that of the polar phase in the film's named orientation, in meV per formula unit", "methods_and_checks": ["DFT, from structures that the learned potential PET-MAD proposed. Each semilocal functional has its own relaxations, and any other method is a single point on those of r²SCAN+rVV10. A film is a bulk cell, strained from its own composition's stress-free polar phase. This phase takes its lowest orientation on that plane in r²SCAN+rVV10, while the polar one that it's set against isn't turned. The other methods mostly keep that orientation, which needn't be their lowest. The nearest checks against measurements follow, for r²SCAN+rVV10. The tetragonal phase's energy over the monoclinic's at 0 K, against the heats of that change in hot HfO2 and ZrO2: 28% too high on 2 values (mark 30%); the change is 98% off. This missed our marks. Whether the dopants with which one lab found a high remanent polarisation (Y, La, Sr, Ba, Nd, Sm and Er) favour polar over monoclinic HfO2, at 6.25%, more than those with a low one (Al, Ga, In, Mg, Co and Ni): 42 of 42 pairs go the right way. This met our marks. The order within either group wasn't tested. Which way HfO2's phases move with more Y, Sr, Ba, Mg or Ce, against experiment: 5 of 6 go the right way. This met our marks. The wrong one is Mg's."], "members": [{"member": "Hf0.5Zr0.5O2", "note": "Its own record lists a doubt. The cell that is listed as the monoclinic phase is strongly distorted, and lies 33% of the way to the tetragonal phase.", "r²SCAN": 25.0, "PBEsol": 34.3, "LDA": 54.2, "HSE06": 13.0}, {"member": "HfO2", "note": "Its own record lists a doubt. The cell that is listed as the monoclinic phase is strongly distorted, and lies 28% of the way to the tetragonal phase.", "r²SCAN": 22.9, "PBEsol": 32.8, "LDA": 53.7, "HSE06": 8.3}, {"member": "ZrO2", "note": "Its own record lists a doubt. The cell that is listed as the monoclinic phase is strongly distorted, and lies 43% of the way to the tetragonal phase. In LDA, the monoclinic phase relaxed to a structure nearer to the tetragonal phase.", "r²SCAN": 25.3, "PBEsol": 33.8, "HSE06": 16.7}]}, {"quantity": "the tetragonal (P4₂/nmc) phase's energy over that of the polar phase in the film's named orientation, in meV per formula unit", "methods_and_checks": ["DFT, from structures that the learned potential PET-MAD proposed. Each semilocal functional has its own relaxations, and any other method is a single point on those of r²SCAN+rVV10. A film is a bulk cell, strained from its own composition's stress-free polar phase. This phase takes its lowest orientation on that plane in r²SCAN+rVV10, while the polar one that it's set against isn't turned. The other methods mostly keep that orientation, which needn't be their lowest. The nearest checks against measurements follow, for r²SCAN+rVV10. The tetragonal phase's energy over the monoclinic's at 0 K, against the heats of that change in hot HfO2 and ZrO2: 28% too high on 2 values (mark 30%); the change is 98% off. This missed our marks. Whether the dopants with which one lab found a high remanent polarisation (Y, La, Sr, Ba, Nd, Sm and Er) favour polar over monoclinic HfO2, at 6.25%, more than those with a low one (Al, Ga, In, Mg, Co and Ni): 42 of 42 pairs go the right way. This met our marks. The order within either group wasn't tested. Which way HfO2's phases move with more Y, Sr, Ba, Mg or Ce, against experiment: 5 of 6 go the right way. This met our marks. The wrong one is Mg's."], "members": [{"member": "Hf0.5Zr0.5O2", "r²SCAN+rVV10": 34.4, "r²SCAN": 38.5, "PBEsol": 33.0, "LDA": 20.0, "HSE06": 37.5}, {"member": "HfO2", "note": "Its own record lists a doubt. The cell that is listed as tetragonal is so only on average. It has distorted with the cell's own period, and only 30% of the Hf and Zr that could have eight bonds keep them. An undistorted tetragonal phase would lie higher.", "r²SCAN+rVV10": 48.9, "r²SCAN": 49.2, "PBEsol": 43.0, "LDA": 39.5, "HSE06": 43.6}, {"member": "ZrO2", "r²SCAN+rVV10": 11.1, "r²SCAN": 16.7, "PBEsol": 11.5, "LDA": -5.6, "HSE06": 18.3}], "agreement": {"margin": 2.0, "all methods": {"on_each_member's_sign": {"agree": 2, "disagree": 1}, "on_each_pair's_order": {"agree": 3, "disagree": 0}}, "r²SCAN against r²SCAN+rVV10": {"on_each_member's_sign": {"agree": 3, "disagree": 0}, "on_each_pair's_order": {"agree": 3, "disagree": 0}, "mean_difference": 3.33, "mean_absolute_difference_as_percent_of_the_mean_size": 10.6, "mean_absolute_difference_in_changes_between_members_as_percent_of_their_mean_size": 14.0}, "PBEsol against r²SCAN+rVV10": {"on_each_member's_sign": {"agree": 3, "disagree": 0}, "on_each_pair's_order": {"agree": 3, "disagree": 0}, "mean_difference": -2.3, "mean_absolute_difference_as_percent_of_the_mean_size": 8.2, "mean_absolute_difference_in_changes_between_members_as_percent_of_their_mean_size": 16.7}, "LDA against r²SCAN+rVV10": {"on_each_member's_sign": {"agree": 2, "disagree": 1}, "on_each_pair's_order": {"agree": 3, "disagree": 0}, "mean_difference": -13.5, "mean_absolute_difference_as_percent_of_the_mean_size": 42.9, "mean_absolute_difference_in_changes_between_members_as_percent_of_their_mean_size": 19.3}, "HSE06 against r²SCAN+rVV10": {"on_each_member's_sign": {"agree": 3, "disagree": 0}, "on_each_pair's_order": {"agree": 3, "disagree": 0}, "mean_difference": 1.67, "mean_absolute_difference_as_percent_of_the_mean_size": 16.5, "mean_absolute_difference_in_changes_between_members_as_percent_of_their_mean_size": 33.1}}}, {"quantity": "the best-oriented polar phase's energy over that of the polar phase in the film's named orientation, in meV per formula unit", "methods_and_checks": ["DFT, from structures that the learned potential PET-MAD proposed. Each semilocal functional has its own relaxations, and any other method is a single point on those of r²SCAN+rVV10. A film is a bulk cell, strained from its own composition's stress-free polar phase. This phase takes its lowest orientation on that plane in r²SCAN+rVV10, while the polar one that it's set against isn't turned. The other methods mostly keep that orientation, which needn't be their lowest. The nearest checks against measurements follow, for r²SCAN+rVV10. The tetragonal phase's energy over the monoclinic's at 0 K, against the heats of that change in hot HfO2 and ZrO2: 28% too high on 2 values (mark 30%); the change is 98% off. This missed our marks. Whether the dopants with which one lab found a high remanent polarisation (Y, La, Sr, Ba, Nd, Sm and Er) favour polar over monoclinic HfO2, at 6.25%, more than those with a low one (Al, Ga, In, Mg, Co and Ni): 42 of 42 pairs go the right way. This met our marks. The order within either group wasn't tested. Which way HfO2's phases move with more Y, Sr, Ba, Mg or Ce, against experiment: 5 of 6 go the right way. This met our marks. The wrong one is Mg's."], "members": [{"member": "Hf0.5Zr0.5O2", "r²SCAN+rVV10": -0.1, "r²SCAN": -0.1, "PBEsol": -0.2, "LDA": -0.2, "HSE06": -0.3}, {"member": "HfO2", "r²SCAN+rVV10": -0.1, "r²SCAN": -0.1, "PBEsol": -0.2, "LDA": -0.2, "HSE06": -0.4}, {"member": "ZrO2", "r²SCAN+rVV10": -0.2, "r²SCAN": -0.3, "PBEsol": -0.3, "LDA": -0.3, "HSE06": -0.3}], "agreement": {"margin": 2.0, "all methods": {"on_each_member's_sign": {"agree": 0, "disagree": 0, "too_close_to_tell": 3}, "on_each_pair's_order": {"agree": 0, "disagree": 0, "too_close_to_tell": 3}}, "r²SCAN against r²SCAN+rVV10": {"on_each_member's_sign": {"agree": 0, "disagree": 0, "too_close_to_tell": 3}, "on_each_pair's_order": {"agree": 0, "disagree": 0, "too_close_to_tell": 3}, "mean_difference": -0.0333, "mean_absolute_difference_as_percent_of_the_mean_size": null, "mean_absolute_difference_in_changes_between_members_as_percent_of_their_mean_size": null}, "PBEsol against r²SCAN+rVV10": {"on_each_member's_sign": {"agree": 0, "disagree": 0, "too_close_to_tell": 3}, "on_each_pair's_order": {"agree": 0, "disagree": 0, "too_close_to_tell": 3}, "mean_difference": -0.1, "mean_absolute_difference_as_percent_of_the_mean_size": null, "mean_absolute_difference_in_changes_between_members_as_percent_of_their_mean_size": null}, "LDA against r²SCAN+rVV10": {"on_each_member's_sign": {"agree": 0, "disagree": 0, "too_close_to_tell": 3}, "on_each_pair's_order": {"agree": 0, "disagree": 0, "too_close_to_tell": 3}, "mean_difference": -0.1, "mean_absolute_difference_as_percent_of_the_mean_size": null, "mean_absolute_difference_in_changes_between_members_as_percent_of_their_mean_size": null}, "HSE06 against r²SCAN+rVV10": {"on_each_member's_sign": {"agree": 0, "disagree": 0, "too_close_to_tell": 3}, "on_each_pair's_order": {"agree": 0, "disagree": 0, "too_close_to_tell": 3}, "mean_difference": -0.2, "mean_absolute_difference_as_percent_of_the_mean_size": null, "mean_absolute_difference_in_changes_between_members_as_percent_of_their_mean_size": null}}}, {"quantity": "the polar phase's gap, in eV", "methods_and_checks": ["DFT, from structures that the learned potential PET-MAD proposed. Each semilocal functional has its own relaxations, and any other method is a single point on those of r²SCAN+rVV10. A film is a bulk cell, strained from its own composition's stress-free polar phase. The gap counts a defect's level. The nearest checks against measurements follow. The HSE06 gap, against a film of Hf0.5Zr0.5O2: 6% too high on 1 value (mark 10%). This met our marks."], "members": [{"member": "Hf0.5Zr0.5O2", "r²SCAN+rVV10": 3.88, "r²SCAN": 3.95, "PBEsol": 3.49, "LDA": 3.45, "HSE06": 5.03}, {"member": "HfO2", "r²SCAN+rVV10": 3.9, "r²SCAN": 3.99, "PBEsol": 3.52, "LDA": 3.47, "HSE06": 5.06}, {"member": "ZrO2", "r²SCAN+rVV10": 3.79, "r²SCAN": 3.87, "PBEsol": 3.41, "LDA": 3.37, "HSE06": 4.92}], "agreement": {"margin": 0.03, "all methods": {"on_each_member's_sign": {"agree": 3, "disagree": 0}, "on_each_pair's_order": {"agree": 2, "disagree": 0, "too_close_to_tell": 1}}, "r²SCAN against r²SCAN+rVV10": {"on_each_member's_sign": {"agree": 3, "disagree": 0}, "on_each_pair's_order": {"agree": 2, "disagree": 0, "too_close_to_tell": 1}, "mean_difference": 0.08, "mean_absolute_difference_as_percent_of_the_mean_size": 2.1, "mean_absolute_difference_in_changes_between_members_as_percent_of_their_mean_size": 18.2}, "PBEsol against r²SCAN+rVV10": {"on_each_member's_sign": {"agree": 3, "disagree": 0}, "on_each_pair's_order": {"agree": 2, "disagree": 0, "too_close_to_tell": 1}, "mean_difference": -0.383, "mean_absolute_difference_as_percent_of_the_mean_size": 9.9, "mean_absolute_difference_in_changes_between_members_as_percent_of_their_mean_size": 9.1}, "LDA against r²SCAN+rVV10": {"on_each_member's_sign": {"agree": 3, "disagree": 0}, "on_each_pair's_order": {"agree": 2, "disagree": 0, "too_close_to_tell": 1}, "mean_difference": -0.427, "mean_absolute_difference_as_percent_of_the_mean_size": 11.1, "mean_absolute_difference_in_changes_between_members_as_percent_of_their_mean_size": 9.1}, "HSE06 against r²SCAN+rVV10": {"on_each_member's_sign": {"agree": 3, "disagree": 0}, "on_each_pair's_order": {"agree": 2, "disagree": 0, "too_close_to_tell": 1}, "mean_difference": 1.15, "mean_absolute_difference_as_percent_of_the_mean_size": 29.7, "mean_absolute_difference_in_changes_between_members_as_percent_of_their_mean_size": 27.3}}}, {"quantity": "the barrier to uniform reversal by the tetragonal structure, in meV per formula unit", "methods_and_checks": ["DFT, from structures that the learned potential PET-MAD proposed. Each semilocal functional has its own relaxations, and any other method is a single point on those of r²SCAN+rVV10. A film is a bulk cell, strained from its own composition's stress-free polar phase. A barrier is its top over the starting state, so it leaves out the larger climb from any lower structure on the way. Barriers have no measured values. The nearest checks against measurements follow, for r²SCAN+rVV10. The steepest slope of a uniform reversal's energy against its polarisation, on the route where it's least, against the coercive fields along c of (111) HfO2 films with Ce, Y or Zr: 7.7 times as large on 5 values (mark 50%). This missed our marks. Films switch by nuclei and moving walls."], "members": [{"member": "Hf0.5Zr0.5O2", "r²SCAN+rVV10": 48.3, "r²SCAN": 48.6, "PBEsol": 46.2, "LDA": 42.8, "HSE06": 46.8}, {"member": "HfO2", "r²SCAN+rVV10": 67.5, "r²SCAN": 68.1, "PBEsol": 63.4, "LDA": 60.7, "HSE06": 63.7}, {"member": "ZrO2", "r²SCAN+rVV10": 30.3, "r²SCAN": 30.5, "PBEsol": 30.2, "LDA": 26.1, "HSE06": 30.9}], "agreement": {"margin": 2.0, "all methods": {"on_each_member's_sign": {"agree": 3, "disagree": 0}, "on_each_pair's_order": {"agree": 3, "disagree": 0}}, "r²SCAN against r²SCAN+rVV10": {"on_each_member's_sign": {"agree": 3, "disagree": 0}, "on_each_pair's_order": {"agree": 3, "disagree": 0}, "mean_difference": 0.367, "mean_absolute_difference_as_percent_of_the_mean_size": 0.8, "mean_absolute_difference_in_changes_between_members_as_percent_of_their_mean_size": 1.1}, "PBEsol against r²SCAN+rVV10": {"on_each_member's_sign": {"agree": 3, "disagree": 0}, "on_each_pair's_order": {"agree": 3, "disagree": 0}, "mean_difference": -2.1, "mean_absolute_difference_as_percent_of_the_mean_size": 4.3, "mean_absolute_difference_in_changes_between_members_as_percent_of_their_mean_size": 10.8}, "LDA against r²SCAN+rVV10": {"on_each_member's_sign": {"agree": 3, "disagree": 0}, "on_each_pair's_order": {"agree": 3, "disagree": 0}, "mean_difference": -5.5, "mean_absolute_difference_as_percent_of_the_mean_size": 11.3, "mean_absolute_difference_in_changes_between_members_as_percent_of_their_mean_size": 7.0}, "HSE06 against r²SCAN+rVV10": {"on_each_member's_sign": {"agree": 3, "disagree": 0}, "on_each_pair's_order": {"agree": 3, "disagree": 0}, "mean_difference": -1.57, "mean_absolute_difference_as_percent_of_the_mean_size": 4.0, "mean_absolute_difference_in_changes_between_members_as_percent_of_their_mean_size": 11.8}}}, {"quantity": "the barrier to uniform reversal across the cation planes, in meV per formula unit", "methods_and_checks": ["DFT, from structures that the learned potential PET-MAD proposed. Each semilocal functional has its own relaxations, and any other method is a single point on those of r²SCAN+rVV10. A film is a bulk cell, strained from its own composition's stress-free polar phase. A barrier is its top over the starting state, so it leaves out the larger climb from any lower structure on the way. Barriers have no measured values. The nearest checks against measurements follow, for r²SCAN+rVV10. The steepest slope of a uniform reversal's energy against its polarisation, on the route where it's least, against the coercive fields along c of (111) HfO2 films with Ce, Y or Zr: 7.7 times as large on 5 values (mark 50%). This missed our marks. Films switch by nuclei and moving walls."], "members": [{"member": "Hf0.5Zr0.5O2", "r²SCAN+rVV10": 151.4, "r²SCAN": 161.1, "PBEsol": 152.0, "LDA": 152.0, "HSE06": 177.8}, {"member": "HfO2", "r²SCAN+rVV10": 168.4, "r²SCAN": 178.6, "PBEsol": 167.6, "LDA": 167.5, "HSE06": 193.3}, {"member": "ZrO2", "r²SCAN+rVV10": 135.1, "r²SCAN": 144.8, "PBEsol": 137.2, "LDA": 137.7, "HSE06": 163.8}], "agreement": {"margin": 2.0, "all methods": {"on_each_member's_sign": {"agree": 3, "disagree": 0}, "on_each_pair's_order": {"agree": 3, "disagree": 0}}, "r²SCAN against r²SCAN+rVV10": {"on_each_member's_sign": {"agree": 3, "disagree": 0}, "on_each_pair's_order": {"agree": 3, "disagree": 0}, "mean_difference": 9.87, "mean_absolute_difference_as_percent_of_the_mean_size": 6.5, "mean_absolute_difference_in_changes_between_members_as_percent_of_their_mean_size": 1.5}, "PBEsol against r²SCAN+rVV10": {"on_each_member's_sign": {"agree": 3, "disagree": 0}, "on_each_pair's_order": {"agree": 3, "disagree": 0}, "mean_difference": 0.633, "mean_absolute_difference_as_percent_of_the_mean_size": 0.8, "mean_absolute_difference_in_changes_between_members_as_percent_of_their_mean_size": 8.7}, "LDA against r²SCAN+rVV10": {"on_each_member's_sign": {"agree": 3, "disagree": 0}, "on_each_pair's_order": {"agree": 3, "disagree": 0}, "mean_difference": 0.767, "mean_absolute_difference_as_percent_of_the_mean_size": 0.9, "mean_absolute_difference_in_changes_between_members_as_percent_of_their_mean_size": 10.5}, "HSE06 against r²SCAN+rVV10": {"on_each_member's_sign": {"agree": 3, "disagree": 0}, "on_each_pair's_order": {"agree": 3, "disagree": 0}, "mean_difference": 26.7, "mean_absolute_difference_as_percent_of_the_mean_size": 17.6, "mean_absolute_difference_in_changes_between_members_as_percent_of_their_mean_size": 11.4}}}, {"quantity": "the barrier on the lowest free path found, in meV per formula unit", "methods_and_checks": ["DFT, from structures that the learned potential PET-MAD proposed. Each semilocal functional has its own relaxations, and any other method is a single point on those of r²SCAN+rVV10. A film is a bulk cell, strained from its own composition's stress-free polar phase. A barrier is its top over the starting state, so it leaves out the larger climb from any lower structure on the way. On a free path the rows of atoms needn't reverse in step, so its barrier depends on the cell's size. The main method is r²SCAN+rVV10. The other methods have only the saddle that is highest in the main one. Barriers have no measured values. The nearest checks against measurements follow, for r²SCAN+rVV10. The steepest slope of a uniform reversal's energy against its polarisation, on the route where it's least, against the coercive fields along c of (111) HfO2 films with Ce, Y or Zr: 7.7 times as large on 5 values (mark 50%). This missed our marks. Films switch by nuclei and moving walls."], "members": [{"member": "Hf0.5Zr0.5O2", "note": "Its rows are in step at its top.", "r²SCAN+rVV10": 45.0, "r²SCAN": 45.8, "PBEsol": 42.9, "LDA": 38.7, "HSE06": 43.9}, {"member": "HfO2", "r²SCAN+rVV10": 44.1, "r²SCAN": 42.6, "PBEsol": 39.7, "LDA": 42.8, "HSE06": 40.2}, {"member": "ZrO2", "note": "Its rows are in step at its top.", "r²SCAN+rVV10": 28.2, "r²SCAN": 28.8, "PBEsol": 28.1, "LDA": 23.5, "HSE06": 29.1}], "agreement": {"margin": 2.0, "all methods": {"on_each_member's_sign": {"agree": 3, "disagree": 0}, "on_each_pair's_order": {"agree": 2, "disagree": 1}}, "r²SCAN against r²SCAN+rVV10": {"on_each_member's_sign": {"agree": 3, "disagree": 0}, "on_each_pair's_order": {"agree": 2, "disagree": 0, "too_close_to_tell": 1}, "mean_difference": -0.0333, "mean_absolute_difference_as_percent_of_the_mean_size": 2.5, "mean_absolute_difference_in_changes_between_members_as_percent_of_their_mean_size": 13.7}, "PBEsol against r²SCAN+rVV10": {"on_each_member's_sign": {"agree": 3, "disagree": 0}, "on_each_pair's_order": {"agree": 2, "disagree": 0, "too_close_to_tell": 1}, "mean_difference": -2.2, "mean_absolute_difference_as_percent_of_the_mean_size": 5.6, "mean_absolute_difference_in_changes_between_members_as_percent_of_their_mean_size": 25.6}, "LDA against r²SCAN+rVV10": {"on_each_member's_sign": {"agree": 3, "disagree": 0}, "on_each_pair's_order": {"agree": 2, "disagree": 0, "too_close_to_tell": 1}, "mean_difference": -4.1, "mean_absolute_difference_as_percent_of_the_mean_size": 10.5, "mean_absolute_difference_in_changes_between_members_as_percent_of_their_mean_size": 29.8}, "HSE06 against r²SCAN+rVV10": {"on_each_member's_sign": {"agree": 3, "disagree": 0}, "on_each_pair's_order": {"agree": 2, "disagree": 0, "too_close_to_tell": 1}, "mean_difference": -1.37, "mean_absolute_difference_as_percent_of_the_mean_size": 5.0, "mean_absolute_difference_in_changes_between_members_as_percent_of_their_mean_size": 28.6}}}, {"quantity": "the polarisation that reverses by the tetragonal structure, in μC/cm²", "methods_and_checks": ["DFT, from structures that the learned potential PET-MAD proposed. Each semilocal functional has its own relaxations, and any other method is a single point on those of r²SCAN+rVV10. A film is a bulk cell, strained from its own composition's stress-free polar phase. The nearest checks against measurements follow, for r²SCAN+rVV10. The polarisation by the tetragonal route, against spontaneous ones inferred from Y-doped HfO2 films: 12% off on 3 values (mark 20%). This met our marks. That polarisation, against √3 times the remanent one of (111) HfO2 films with Ce, Y or Zr: 2.1 times as large on 5 values (mark 20%); the changes are 46% off; 2 of 2 go the right way. This missed our marks. A remanent value counts only the part of a film that is polar and switches."], "members": [{"member": "Hf0.5Zr0.5O2", "r²SCAN+rVV10": 50.1, "r²SCAN": 48.4, "PBEsol": 50.7, "LDA": 52.6}, {"member": "HfO2", "r²SCAN+rVV10": 50.3, "r²SCAN": 48.7, "PBEsol": 50.8, "LDA": 52.9}, {"member": "ZrO2", "r²SCAN+rVV10": 49.6, "r²SCAN": 47.8, "PBEsol": 50.3, "LDA": 51.9}], "agreement": {"margin": 0.3, "all methods": {"on_each_member's_sign": {"agree": 3, "disagree": 0}, "on_each_pair's_order": {"agree": 2, "disagree": 0, "too_close_to_tell": 1}}, "r²SCAN against r²SCAN+rVV10": {"on_each_member's_sign": {"agree": 3, "disagree": 0}, "on_each_pair's_order": {"agree": 2, "disagree": 0, "too_close_to_tell": 1}, "mean_difference": -1.7, "mean_absolute_difference_as_percent_of_the_mean_size": 3.4, "mean_absolute_difference_in_changes_between_members_as_percent_of_their_mean_size": 28.6}, "PBEsol against r²SCAN+rVV10": {"on_each_member's_sign": {"agree": 3, "disagree": 0}, "on_each_pair's_order": {"agree": 2, "disagree": 0, "too_close_to_tell": 1}, "mean_difference": 0.6, "mean_absolute_difference_as_percent_of_the_mean_size": 1.2, "mean_absolute_difference_in_changes_between_members_as_percent_of_their_mean_size": 28.6}, "LDA against r²SCAN+rVV10": {"on_each_member's_sign": {"agree": 3, "disagree": 0}, "on_each_pair's_order": {"agree": 2, "disagree": 0, "too_close_to_tell": 1}, "mean_difference": 2.47, "mean_absolute_difference_as_percent_of_the_mean_size": 4.9, "mean_absolute_difference_in_changes_between_members_as_percent_of_their_mean_size": 42.9}}}, {"quantity": "the polarisation that reverses across the cation planes, in μC/cm²", "methods_and_checks": ["DFT, from structures that the learned potential PET-MAD proposed. Each semilocal functional has its own relaxations, and any other method is a single point on those of r²SCAN+rVV10. A film is a bulk cell, strained from its own composition's stress-free polar phase. The nearest checks against measurements follow, for r²SCAN+rVV10. The polarisation by the tetragonal route, against spontaneous ones inferred from Y-doped HfO2 films: 12% off on 3 values (mark 20%). This met our marks. That polarisation, against √3 times the remanent one of (111) HfO2 films with Ce, Y or Zr: 2.1 times as large on 5 values (mark 20%); the changes are 46% off; 2 of 2 go the right way. This missed our marks. A remanent value counts only the part of a film that is polar and switches."], "members": [{"member": "Hf0.5Zr0.5O2", "r²SCAN+rVV10": 66.8, "r²SCAN": 67.8, "PBEsol": 66.5, "LDA": 66.6}, {"member": "HfO2", "r²SCAN+rVV10": 67.5, "r²SCAN": 68.5, "PBEsol": 67.2, "LDA": 67.0}, {"member": "ZrO2", "r²SCAN+rVV10": 66.3, "r²SCAN": 67.6, "PBEsol": 66.2, "LDA": 66.4}], "agreement": {"margin": 0.3, "all methods": {"on_each_member's_sign": {"agree": 3, "disagree": 0}, "on_each_pair's_order": {"agree": 2, "disagree": 0, "too_close_to_tell": 1}}, "r²SCAN against r²SCAN+rVV10": {"on_each_member's_sign": {"agree": 3, "disagree": 0}, "on_each_pair's_order": {"agree": 2, "disagree": 0, "too_close_to_tell": 1}, "mean_difference": 1.1, "mean_absolute_difference_as_percent_of_the_mean_size": 1.6, "mean_absolute_difference_in_changes_between_members_as_percent_of_their_mean_size": 25.0}, "PBEsol against r²SCAN+rVV10": {"on_each_member's_sign": {"agree": 3, "disagree": 0}, "on_each_pair's_order": {"agree": 2, "disagree": 0, "too_close_to_tell": 1}, "mean_difference": -0.233, "mean_absolute_difference_as_percent_of_the_mean_size": 0.3, "mean_absolute_difference_in_changes_between_members_as_percent_of_their_mean_size": 16.7}, "LDA against r²SCAN+rVV10": {"on_each_member's_sign": {"agree": 3, "disagree": 0}, "on_each_pair's_order": {"agree": 2, "disagree": 0, "too_close_to_tell": 1}, "mean_difference": -0.2, "mean_absolute_difference_as_percent_of_the_mean_size": 0.4, "mean_absolute_difference_in_changes_between_members_as_percent_of_their_mean_size": 50.0}}}]}